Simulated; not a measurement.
{"formula": "MnTeSe4", "space_group": "C2/m", "property": "Bader charges", "method": {"name": "r²SCAN+rVV10, with Bader's analysis of the density", "program": "our DFT code", "known_error": "In our tests on over 100 crystals, our DFT code's and VASP's mean charges of an element differed by 0.01 e in the median, and by about 0.3 e at most, in perchlorates, where our DFT code's match a calculation with all the electrons."}, "notes": ["Sites are numbered by element in the order of the structure's list, and are given only where an element's atoms differ by 0.05 e or more.", "A Bader charge is not an oxidation state: in a salt it's usually smaller, and in an alloy it also counts how the atoms share the space.", "Our own script averages the atoms' charges, and gives any maximum of the density on a bond between two like atoms of a non-metal or metalloid to those atoms.", "Electrons between the atoms, as in an electride, count as an atom's unless the density has a maximum there.", "The values leave out spin–orbit coupling.", "The remaining notes are on the crystal's structure and ground state.", "Without a U, r²SCAN+rVV10 can turn an insulating sulfide or selenide with moments into a metal, as r²SCAN did GaV₄S₈ in our tests, though most such metals had no gap in HSE06 either.", "r²SCAN+rVV10 can give a metal moments that are too large, or that the real one lacks, and can choose the wrong order."], "caution": "The crystal's structure or ground state is in some doubt; see the notes after the results.", "structure": {"cell": {"a": 12.159, "b": 3.732, "c": 6.569, "beta": 100.35}, "sites": [["Mn", "2a", 0, 0, 0], ["Te", "2d", 0, 0.5, 0.5], ["Se", "4i", 0.1311, 0, 0.342], ["Se", "4i", 0.3789, 0, 0.1]], "relaxed_in": "r²SCAN+rVV10", "starting_structure": "a calculated one from the Open Quantum Materials Database"}, "values": {"mean_charges_e": {"Mn": 1.16, "Te": 0.89, "Se": -0.51}, "charges_of_unlike_sites_e": {"Se1": -0.48, "Se2": -0.54}, "mean_basin_volumes_Å3": {"Mn": 10.7, "Te": 21.5, "Se": 28.6}}, "ground_state": {"method": "r²SCAN+rVV10", "program": "our DFT code", "energy_above_hull_meV_per_atom": 52, "magnetic_order": "ferromagnetic", "kind_of_order_is_decided_in_this_method": false}, "notes_on_the_results": {"notes": ["The remaining notes are on the crystal's structure and ground state.", "The crystal's relaxation began in space group P-1 with 6 atoms in the primitive cell, and ended within 0.03 Å of the higher symmetry of space group C2/m.", "The magnetic order is undecided, since the lowest states are too close to rank with confidence."]}, "run_times": {"this_property": ["Our DFT code, r²SCAN+rVV10 single point with Bader charges (6 atoms, 672 k-points, spin-polarised): 73 s on 16 vCPUs (AMD EPYC)."]}}